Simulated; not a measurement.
{"formula": "Cs4Sb2O5", "space_group": "Cm", "property": "piezoelectric response", "method": {"name": "r²SCAN+rVV10, from the Berry phases and stresses of strained cells, the Born charges and the vibrations at Γ, at 0 K, with the response to a field in r²SCAN", "program": "dft", "known_error": "In our tests of r²SCAN on three crystals like wurtzite, d₃₃ was 2 to 20% from the measured one, and a soft crystal's coefficients, or those whose electrons' and atoms' parts largely cancel, can be much further off."}, "notes": ["The coefficients are the independent ones of one domain, in Voigt's notation, with x along a and y in the plane of a and b. e is for a held strain, and d for a free crystal. Both change sign in the inverted crystal.", "The values leave out spin–orbit coupling.", "The remaining notes are on the crystal's structure and ground state.", "A real form can lie above another if it is made at high pressure or temperature. DFT can also misrank two forms, as r²SCAN puts rutile above anatase, and hcp Co above bcc.", "The gap in r²SCAN+rVV10 is typically 20 to 30% too narrow, by our tests."], "caution": "Some of these results are doubtful; see the notes after them.", "values": {"largest_longitudinal_e_C_per_m2": null, "largest_longitudinal_d_pC_per_N": null, "largest_shear_d_pC_per_N": null, "size_of_hydrostatic_d_pC_per_N": null, "largest_longitudinal_g_mV_m_per_N": null, "largest_thickness_coupling_k2_percent": null, "largest_shear_thickness_coupling_k2_percent": null, "largest_clamped_film_e31f_C_per_m2": null, "largest_harvesting_figure_GPa": null, "e_C_per_m2": null, "d_pC_per_N": null}, "structure": {"cell": {"a": 10.508, "b": 6.895, "c": 8.115, "beta": 99.52}, "sites": [["Cs", "2a", 0, 0, 0], ["Cs", "2a", 0.0089, 0, 0.5127], ["Cs", "2a", 0.3316, 0, 0.3497], ["Cs", "2a", 0.6623, 0, 0.6506], ["Sb", "2a", 0.3585, 0, 0.8399], ["Sb", "2a", 0.6562, 0, 0.1825], ["O", "2a", 0.5419, 0, 0.9602], ["O", "4b", 0.0861, 0.2854, 0.287], ["O", "4b", 0.378, 0.2131, 0.6957]], "relaxed_in": "r²SCAN+rVV10", "starting_structure": "a calculated one from the Materials Project"}, "ground_state": {"method": "r²SCAN+rVV10", "program": "dft", "energy_above_hull_meV_per_atom": 11, "magnetic_order": "none"}, "notes_on_the_results": {"notes": ["No reliable coefficients were found. With the atoms free, the lowest eigenvalue of the elastic constants, which counts a shear's constant twice, is −11.8 GPa. That rests on the vibration at 22 cm⁻¹, a small error in which would change it greatly, so the calculation can't tell whether the crystal is mechanically stable. The lowest eigenvalue belongs to a strain in the proportions ε₄ = 1, ε₆ = −0.9, with x along a and y in the plane of a and b. What the strained cells gave in r²SCAN+rVV10 follows. Those numbers are for a cell that is held in this shape, and don't count as results. Elastic constants, with the atoms free and no field: C₁₁ = 34.1, C₁₂ = 12.8, C₁₃ = 17.7, C₂₂ = 57.0, C₂₃ = 13.5, C₃₃ = 48.4, C₄₄ = 2.9, C₅₅ = 9.4, C₆₆ = 4.4, C₁₅ = −2.1, C₂₅ = 2.0, C₃₅ = 1.0 and C₄₆ = 9.5 GPa. Piezoelectric stress coefficients, with x along a and y in the plane of a and b: e₁₁ = 0.02, e₁₂ = 0.06, e₁₃ = −0.10, e₁₅ = −0.04, e₂₄ = −0.46, e₂₆ = 0.35, e₃₁ = 0.06, e₃₂ = 0.07, e₃₃ = −0.02 and e₃₅ = −0.09 C/m².", "The lowest vibration at Γ, at 22 cm⁻¹, is too near zero to tell whether the crystal would distort.", "The remaining notes are on the crystal's structure and ground state.", "The crystal lies 11 meV per atom above another structure of this formula, one built by analogy with a form of Rb₄Sb₂O₅, in space group Pnma."]}, "run_times": {"this_property": ["r²SCAN+rVV10 finite-difference Γ-point phonons with their ground state (11 atoms, 36 k-points): 83 s on 16 vCPUs (AMD EPYC).", "r²SCAN DFPT permittivity and Born charges with their ground state (11 atoms, 36 k-points, further k-points of its own for the field's response): 15 s on 16 vCPUs (AMD EPYC).", "r²SCAN+rVV10 single point with Berry-phase polarisation, 9 runs (11 atoms, 48 k-points): 10 to 20 s each on 4 vCPUs (AMD EPYC), summing to 2.2 min.", "Together these used 35 vCPU-minutes."]}}